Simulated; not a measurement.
{"molecule": "AlMe2(CH2tBu)", "what": "The cross section and rate for the ionisation of dimethyl(neopentyl)aluminium by electrons, with its polarisability, in the gas", "formula": "C7H17Al", "ligands": {"Me": "methyl", "CH2tBu": "neopentyl"}, "about": "Each species is calculated as one molecule in vacuum, in its lowest form found. Molecules are chosen to fill series, and some have never been made.", "series": ["The ions of MMe2(CH2tBu), in the gas", "The ions of AlMe2X, in the gas"], "method": {"structure": "The lowest form found of the neutral, a singlet, from starts that the learned potential OrbMol-v2 proposed. It was relaxed in ωB97X-D3(BJ), in PySCF.", "cross_section": "The binary-encounter-Bethe (BEB) model of Kim and Rudd (Phys. Rev. A 50, 3954), a formula with no fitted constant, on the binding and kinetic energies of Hartree–Fock orbitals from PySCF 2.15.1. Those are in def2-TZVP. The level with the largest share (98%) of the orbital that ωB97X-D3(BJ)'s ion lacks is moved to ωB97M-V's vertical ionisation energy, as is any that lies above that, and the others keep Hartree–Fock's energies, which are often too deep. The rates depend strongly on those levels, so they're rougher than the peak. It's the total over all the ions that a collision gives, but leaves out excitation followed by autoionisation. Orbitals of like energies are listed together. Atoms beyond Ne have that basis uncontracted, and SBKJC core potentials, after Huo and Kim (Chem. Phys. Lett. 319, 576). Ionisation from those cores is left out.", "on_G₀W₀'s_levels": "The same sum, on ωB97X-D3(BJ)'s orbitals in that basis, with their binding energies from PySCF's G₀W₀ (density-fitted, by analytic continuation), and with no level moved. Each estimates a band of the photoelectron spectrum, without spin–orbit coupling, though beyond about 20 eV a real band often breaks up into satellites. Levels that DFT puts deeper than 40 eV only keep DFT's energies, and are marked so. A level's make-up is Löwdin's, in the free atoms' orbitals.", "dipole_and_polarisability": "ωB97M-V without its VV10 term, in PySCF, with all electrons in x2c-TZVPPall and diffuse functions. The polarisability is the electronic part alone, from the dipole in small static fields."}, "checks_against_measurements": ["On 13 measured peak cross sections of main-group molecules (etchants, CO2 and halides of Si, Ga, Ge and Sn), BEB on Hartree–Fock's levels is off by a mean of 1.54 Å² (20.6%), and it misses the limits that were set beforehand (20% in values, 50% in their differences, and 85% of those with the right sign). Its mean signed error is -9.8%, and its largest is 3.71 Å². Its differences between related molecules are 38% off, and 10 of the 11 that are clearly not zero have the right sign. On those 13, BEB on G₀W₀'s levels is off by 22.7%, and misses the limits too. On 7 more (alcohols, oxides of nitrogen and C2H2), which are too few to judge, the two are off by 12.5% and 20.6%, or 16.1% and 19.5% with a rough value for SiMe4.", "The rates, and the cross sections away from the peak, aren't checked.", "On 240 measured photoelectron bands up to 20 eV, of 50 small closed-shell molecules with no metal (matched in order), G₀W₀ is off by a mean of 0.24 eV (1.6%) and at most 1.0 eV, which passes the limit of 3% that was set beforehand. On 58 measured first bands of closed shells, many with heavy atoms, G₀W₀ is off by a mean of 0.15 eV (1.3%) and at most 0.5 eV, which passes the limit of 3% that was set beforehand. Radicals' aren't checked.", "On 16 measured polarisabilities (of hydrides, halides, three metallocenes and OsO4), ωB97M-V is off by a mean of 0.31 Å³ (3.6%), which passes the limit of 6% that was set beforehand, as do its trends. It had no case like this one, so this counts as unchecked."], "vertical_ionisation_energy_eV": {"ωB97M-V": 9.13, "PBE0-D3(BJ)": 8.83, "r²SCAN-D4": 8.65, "B2GP-PLYP-D3(BJ)": 9.07, "CCSD(T)": 9.23}, "Hartree–Fock_orbitals_[binding_eV,kinetic_eV,electrons]": [[10.1, 30.7, 2, "moved to the ionisation energy"], [10.6, 27.7, 2], [12.2, 34.1, 4], [12.7, 32.1, 2], [13.5, 22.5, 2], [13.7, 28.0, 4], [14.3, 25.1, 6], [14.6, 24.7, 4], [15.0, 24.7, 2], [16.4, 24.9, 6], [19.7, 34.2, 2], [24.5, 33.3, 4], [25.0, 32.6, 4], [25.2, 34.4, 2], [29.8, 34.3, 2], [304.8, 435.9, 14]], "BEB_cross_section_Å²": {"10 eV": 0.148, "12 eV": 0.668, "15 eV": 2.56, "20 eV": 7.84, "30 eV": 15.3, "50 eV": 21.3, "70 eV": 22.4, "100 eV": 21.6, "200 eV": 16.9, "500 eV": 9.74, "1000 eV": 5.86}, "its_peak": {"eV": 72, "Å²": 22.4}, "BEB_rate_coefficient_for_Maxwellian_electrons_m³_per_s": {"kT = 2 eV": {"value": 4.5e-16, "with_the_methods'_highest_and_lowest_ionisation_energies": [4.4e-16, 5.3e-16]}, "kT = 3 eV": {"value": 3.9e-15, "with_the_methods'_highest_and_lowest_ionisation_energies": [3.9e-15, 4.3e-15]}, "kT = 5 eV": {"value": 2.7e-14, "with_the_methods'_highest_and_lowest_ionisation_energies": [2.7e-14, 2.9e-14]}, "kT = 10 eV": {"value": 1.5e-13, "with_the_methods'_highest_and_lowest_ionisation_energies": [1.5e-13, 1.5e-13]}}, "on_G₀W₀'s_levels": {"G₀W₀_levels_[binding_eV,kinetic_eV,electrons,make-up]": [[9.4, 31.5, 2, "77% C 2p"], [10.0, 28.5, 2, "77% C 2p"], [11.4, 34.8, 4, "74% C 2p, 22% H 1s"], [11.9, 32.9, 2, "70% C 2p, 26% H 1s"], [12.8, 24.8, 2, "63% C 2p, 23% H 1s"], [12.9, 28.0, 4, "57% C 2p, 38% H 1s"], [13.6, 25.7, 6, "59% C 2p, 38% H 1s"], [13.8, 24.8, 4, "62% C 2p, 32% H 1s"], [14.1, 24.8, 2, "61% C 2p, 35% H 1s"], [15.3, 25.3, 6, "67% C 2p, 27% H 1s"], [17.7, 35.1, 2, "41% C 2p, 29% H 1s"], [21.5, 34.2, 4, "50% C 2s, 34% H 1s"], [22.1, 33.8, 6, "48% C 2s, 34% H 1s"], [25.6, 34.9, 2, "66% C 2s"], [278.9, 435.5, 14, "99% C 1s", "DFT's"]], "BEB_cross_section_Å²": {"10 eV": 0.0829, "12 eV": 0.803, "15 eV": 3.48, "20 eV": 9.48, "30 eV": 17.7, "50 eV": 23.9, "70 eV": 24.9, "100 eV": 23.8, "200 eV": 18.4, "500 eV": 10.6, "1000 eV": 6.35}, "its_peak": {"eV": 69, "Å²": 24.9}, "BEB_rate_coefficient_for_Maxwellian_electrons_m³_per_s": {"kT = 2 eV": 5.5e-16, "kT = 3 eV": 4.8e-15, "kT = 5 eV": 3.3e-14, "kT = 10 eV": 1.8e-13}, "agreement": "Its first level, at 9.45 eV, is 4% above ωB97M-V's vertical ionisation energy. Its peak is 11% above that on Hartree–Fock's levels, and its rate at kT = 3 eV is 23% above theirs."}, "in_ωB97M-V": {"dipole_moment_D": 0.1, "mean_polarisability_Å³": 17.1}, "atoms_in_ωB97X-D3(BJ)_Å": "Al 0.000 0.000 0.000; C 0.441 -0.782 -1.740; H 1.462 -1.195 -1.793; H 0.359 -0.016 -2.533; H -0.265 -1.584 -2.018; C -1.884 0.393 0.369; H -2.335 -0.453 0.920; H -2.051 1.290 0.987; H -2.464 0.506 -0.562; C 2.614 1.111 3.347; C 1.293 1.057 2.560; C 0.226 0.374 3.429; C 0.849 2.492 2.237; C 1.489 0.268 1.250; H 2.962 0.096 3.600; H 2.499 1.675 4.288; H 3.405 1.599 2.753; H 0.091 0.905 4.385; H -0.751 0.348 2.920; H 0.516 -0.665 3.659; H 1.597 3.001 1.606; H 0.721 3.089 3.155; H -0.113 2.502 1.698; H 1.872 -0.747 1.487; H 2.310 0.727 0.662", "run_times": ["ωB97X-D3(BJ) relaxations of a neutral species, with its vibrations, and its single points in four functionals and with spin–orbit coupling, and its ions at that structure, its Hartree–Fock orbitals and its dipole in small fields, in PySCF (25 atoms): 588 s on 8 vCPUs (AMD EPYC).", "ωB97X-D3(BJ) single points of a neutral and its cation, with the neutral's Hartree–Fock orbitals and G0W0 levels, in PySCF (25 atoms): 195 s on 8 vCPUs (AMD EPYC)."]}